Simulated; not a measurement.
{"formula": "C6H18MgN4O12S2", "space_group": "P-1", "property": "refractive index and optical absorption", "method": {"name": "r²SCAN+rVV10 by independent particles, moved to HSE06's gap, without excitons, local fields, phonons or spin–orbit coupling", "program": "dft", "known_error": "In our tests on three crystals of molecules or rare-gas atoms the refractive index was 6 to 9% too high, partly because their relaxed cells are denser than the measured ones."}, "notes": ["Local fields, which are strong in a molecule or a molecular ion, would lower the index most along its bonds, and can halve the birefringence, though they hardly changed a carbonate's.", "The onsets rest on HSE06's gap, which is too narrow in such crystals, and leave out excitons, which lower a real edge and so take back much of that error, or reverse it. In our two tests, that gap lay 0.3 and 0.4 eV above the measured edge of absorption.", "The remaining notes are on the crystal's structure and ground state.", "In a crystal of molecules, the gap in r²SCAN+rVV10 was typically 35 to 45% narrower than by G₀W₀ in our tests."], "values": {"refractive_index_at_long_wavelengths": 1.6, "electronic_permittivity": 2.55, "refractive_index_at_589_nm": 1.62, "refractive_index_at_589_nm_by_polarisation": {"at 42° from c": 1.5, "at 48° from c": 1.66, "at 37° from b": 1.68}, "birefringence_at_long_wavelengths": 0.171, "birefringence_at_589_nm": 0.184, "abbe_number": 48, "onset_of_direct_absorption_at_1_per_μm_eV": 6.23, "onset_above_band_gap_eV": 0.06, "onset_of_direct_absorption_at_10_per_μm_eV": 6.47, "direct_absorption_at_589_nm_per_μm": 0, "efficiency_of_an_ideal_solar_cell_0.5_μm_thick_by_direct_absorption_percent": 0.0}, "structure": {"cell": {"a": 6.934, "b": 7.622, "c": 8.419, "alpha": 73.9, "beta": 74.73, "gamma": 75.29}, "sites": [["N", "2i", 0.2762, 0.5583, 0.6411], ["N", "2i", 0.3397, 0.4111, 0.7596], ["H", "2i", -0.0032, 0.6961, 0.9101], ["H", "2i", 0.0044, 0.8538, 0.3343], ["H", "2i", 0.1178, 0.6195, 0.0529], ["H", "2i", 0.1838, 0.9651, 0.2583], ["H", "2i", 0.1507, 0.5635, 0.5976], ["H", "2i", 0.2931, 0.1877, 0.8388], ["H", "2i", 0.4031, 0.9841, 0.8268], ["H", "2i", 0.3596, 0.8176, 0.5052], ["H", "2i", 0.4172, 0.6509, 0.1175], ["Mg", "1a", 0, 0, 0], ["C", "2i", 0.3899, 0.6888, 0.597], ["C", "2i", 0.4599, 0.3791, 0.3084], ["C", "2i", 0.4986, 0.5525, 0.2086], ["O", "2i", 0.0821, 0.7308, 0.9675], ["O", "2i", 0.0895, 0.9092, 0.2295], ["O", "2i", 0.1124, 0.2953, 0.4795], ["O", "2i", 0.1709, 0.3819, 0.1732], ["O", "2i", 0.2838, 0.055, 0.8875], ["O", "2i", 0.3443, 0.0813, 0.3148], ["S", "2i", 0.2584, 0.2772, 0.3207]], "relaxed_in": "r²SCAN+rVV10", "starting_structure": "a measured one from the Crystallography Open Database"}, "ground_state": {"method": "r²SCAN+rVV10", "program": "dft", "energy_above_hull_meV_per_atom": 163, "magnetic_order": "none"}, "notes_on_the_results": {"notes": ["Every transition is moved up by 0.99 eV, which makes the least direct gap 6.20 eV, as in HSE06. The band gap in HSE06 is 6.17 eV, and without phonons nothing is absorbed between the two.", "The transition across r²SCAN+rVV10's least direct gap, at Γ, is forbidden or nearly so: its Kane energy 2|p|²/m is under 0.01 eV. The first transition at that point whose mean Kane energy is 1 eV or more lies 0.42 eV higher.", "Some polarisation reaches 1 per μm at 6.20 eV, and at 6.55 eV all of them do, a spread of 0.35 eV. The first polarisation lies at 47° from c and the last at 28° from a, 75° apart. In between, the strongest absorption falls back to 0.41 per μm, at 6.42 eV.", "Up to 13 eV, the mean ε₂, smoothed by 0.1 eV, has peaks of 2.3 at 6.6 eV, 3.2 at 7.0 eV and 2.1 at 11.8 eV.", "The remaining notes are on the crystal's structure and ground state.", "Its volume ends 5% smaller than in the measured structure from which it began. The calculation leaves out thermal and zero-point expansion."]}, "run_times": {"this_property": ["HSE06 single point with band energies (43 atoms, 18 k-points, bands at 6 k-points): 22 s on 16 vCPUs (AMD EPYC).", "r²SCAN+rVV10 single point with independent-particle optics (43 atoms, 48 k-points, 179 bands, k·p interpolation between the k-points): 22 s on 16 vCPUs (AMD EPYC).", "r²SCAN+rVV10 single point with independent-particle optics (43 atoms, 48 k-points, 1 k-point for the optics, 69 empty bands): 22 s on 16 vCPUs (AMD EPYC).", "Together these used 18 vCPU-minutes."]}}